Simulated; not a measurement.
{"formula": "AgNiPdO4", "space_group": "Imma", "property": "orbital make-up of the electronic states", "method": {"name": "r²SCAN+U (U = 2.4 eV on Ni), with Löwdin's projections of the states", "program": "our DFT code", "known_error": "In our tests on eleven compounds of Cr to Ni, VASP's U, which acts on other orbitals than our DFT code's, gave the d states 1 to 9 points more of the valence edge, in one made the lowest empty state another band's, and moved the d states' centre up by up to 0.4 eV and the anion's p down by up to 0.6 in the five where those were compared, while another choice of orbitals often changes a share by 10 to 60% of itself."}, "notes": ["Our DFT code projects the states on free atoms' orbitals, made orthogonal by Löwdin's method, and our own script averages over energy, so counts and shares are approximate.", "A shell's centre is the mean energy of the middle 80% of its filled states, over all its element's atoms, and its marks are the means around their 10% and 90% points. Its count includes its share of the bonds, so a formally empty shell has one too.", "What a shell has below the lowest energy that is counted, as in the 2s bands of N, O and F, is left out, so its count can be short.", "Energies are from the Fermi level, and states are counted down to −12 eV. A shell may have gaps between its marks, so its centre is a mean and needn't be a level. Weight in a distant band can pull a mark far out, and the centre too.", "The U lowers the filled states of the shell that it acts on and raises the empty ones, so these figures depend on its size.", "Densities of states are of both spins, and are converged to about 5%, except beside narrow peaks and in dips. Those at the Fermi level are averaged over about 0.1 eV, so beside a steep edge they take in its tail.", "The rest of the states lies in shells that aren't named, such as most elements' outer s, or in no orbital, as between the atoms. Most metals' empty p shells aren't projected on, so their neighbours' counts and shares take in part of that weight.", "The remaining notes are on the crystal's structure and ground state.", "r²SCAN+U can choose the wrong magnetic order, or give one to a crystal that really has none."], "caution": "The crystal's structure or ground state is in some doubt; see the notes after the results.", "values": {"filled_shells": {"Ag 4d": {"electrons_per_atom": 9.6, "centre_eV": -2.48, "lower_mark_eV": -4.9, "upper_mark_eV": -0.7}, "Ni 3d": {"electrons_per_atom": 8.1, "centre_eV": -3.52, "lower_mark_eV": -6.1, "upper_mark_eV": -1.7}, "Pd 4d": {"electrons_per_atom": 7.9, "centre_eV": -4.14, "lower_mark_eV": -6.8, "upper_mark_eV": -1.5}, "O 2p": {"electrons_per_atom": 4.9, "centre_eV": -4.03, "lower_mark_eV": -6.6, "upper_mark_eV": -1.0}}, "states_at_the_fermi_level_per_eV_per_atom": 0.16, "mean_states_per_eV_per_atom_in_ranges_from_the_fermi_level": {"−1.5 to 0 eV": 0.67, "−0.3 to 0 eV": 0.26, "0 to 0.3 eV": 0.22, "0 to 1.5 eV": 0.21}, "shares_at_the_fermi_level_percent": {"O 2p": 55, "Ag 4d": 24, "Ni 3d": 14, "Pd 4d": 4, "the rest": 3}, "states_at_the_fermi_level_per_eV_per_atom_of_its_element": {"Ag 4d": 0.27, "Ni 3d": 0.15, "Pd 4d": 0.045, "O 2p": 0.15}}, "structure": {"cell": {"a": 5.882, "b": 6.222, "c": 8.915}, "sites": [["Ag", "4e", 0, 0.25, 0.6503], ["Ni", "4c", 0.25, 0.25, 0.25], ["Pd", "4a", 0, 0, 0], ["O", "8h", 0, 0.0466, 0.2238], ["O", "8i", 0.2193, 0.25, 0.0127]], "relaxed_in": "r²SCAN+U (U = 2.4 eV on Ni)", "starting_structure": "a calculated one from the Alexandria database"}, "ground_state": {"method": "r²SCAN+U", "program": "our DFT code", "energy_above_hull_meV_per_atom": 34, "magnetic_order": "ferromagnetic"}, "notes_on_the_results": {"notes": ["Within 1.5 eV of the Fermi level the density of states, per eV and atom and averaged over about 0.1 eV, is highest (0.94) at −0.50 eV. Within 1.5 eV of the Fermi level it is lowest (0.019) at +0.80 eV.", "The remaining notes are on the crystal's structure and ground state.", "The electrons with a U may settle in several states, and this is the lowest that a search found in this cell.", "The crystal comes out as a metal with its U, which suits insulators: a U favours moments, and an order of charges or orbitals that would open a gap can be missed."]}, "run_times": {"this_property": ["Our DFT code, r²SCAN+U single point with density of states (14 atoms, 8×8×8 k-mesh, 15×15×15 k-mesh for the density of states, spin-polarised): 96 s on 16 vCPUs (AMD EPYC)."]}}